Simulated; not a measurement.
{"fragment": "AlH3(N(CH3)3)", "formula": "AlC3H12N", "covered_by": "Me-amd*, 4 in the cell, or 2.5 a nm²", "abbreviations": {"Me-amd": "N,N'-dimethylacetamidinate, C4H9N2"}, "face": "Ir(111)", "about": "Part of a network of reactions for the thermal atomic layer deposition of Ir on itself. The slab was cut from the crystal at rev-vdW-DF2's lattice (a = 3.859 Å), and is 11.1 Å thick, with its lowest 67% of atoms held. In rev-vdW-DF2's tests of this slab with Cl, CO and an adatom, a finer k-mesh than the energies' moved an energy of adsorption by up to 0.02 eV (1.0%), a wider cell (where the site was the same) by 0.05 eV (2.3%), and more held layers by 0.06 eV (2.9%), where the percentages are of those energies' mean size.", "method": "Plane-wave PAW DFT in our DFT code. rev-vdW-DF2 made the structures and vibrations, from starts that learned potentials proposed, and r²SCAN+rVV10, optB88-vdW and RPBE are single points on those structures. optB88-vdW is close kin to rev-vdW-DF2, so their agreement shows little. RPBE has no dispersion, so it binds large fragments too weakly, to the slab and to each other. A star marks what is adsorbed. Energies are electronic, with no zero-point energy unless they say so. PET-MAD ran with D3 dispersion. The slab is Ir150, with its lowest 100 atoms held, in a cell of 1.61 nm² by 30 Å, with a dipole correction. Its k-mesh is 2×2 shifted for structures and 3×3 shifted for energies, which are extrapolated from a Gaussian smearing of 0.2 eV. Each energy had a search for lower electronic states. rev-vdW-DF2's also tested for a magnet, and the other methods have spin only where it found one. In a bond or a structure the slab's atoms are marked (s) and the layer's (l), and z is from the slab's highest atom under the layer alone. Atoms count as bonded within 1.22 times the sum of their covalent radii plus 0.1 Å, and hollows of different stacking aren't told apart. Wavenumbers are with the slab held still, so by the reduced mass the stretch of a bond to one of its atoms is too low, by up to about half where that atom is much the lighter. The layer is held still too, so the stretch of a heavy atom's bond to one of its light atoms can be several times too low. The layer's copies are spectators, and whatever the equation names is added to them. Every structure has that same count, which stay whole on the slab but are arranged anew, and its energy is taken against the layer alone, as its own search arranged it, which needn't be the lowest way. What is added can squeeze the spectators into the rest of a small cell, which can cost more than on a wide face at this coverage. Only a metal atom that is added, bare or in a complex, may bond to spectators, and not if one of its ligands is their like. Any other bond to one counts as another species, and so as another step. Whether such a layer would form, or last at a process's temperature, isn't tested here.", "the_layer_alone_in_rev-vdW-DF2": {"copies_by_their_bonds": {"N to 1 Ir (×2)": 4}}, "known_errors": ["Against 9 binding energies of H, O and small molecules on Ru, Rh and Ir, derived from measurements, the mean absolute error was 0.33 eV (29% of the mean size) in rev-vdW-DF2, 0.49 (43%) in r²SCAN+rVV10, 0.33 (29%) in optB88-vdW and 0.29 (25%) in RPBE. In rev-vdW-DF2, all of them were too strong. RPBE's error is mostly that of NH₃ and two alkanes, which it binds too weakly or not at all. In rev-vdW-DF2, 7 differences between them of over 0.2 eV (0.61 on average) were 25% off, and 100% had the right sign. So rev-vdW-DF2 missed our pass mark (0.2 eV and 25%, with differences under 50% off and 85% right in sign). Trends between faces are barely tested. No measured case had a halogen, a precursor or a large ligand, or was on Mo or a compound.", "In all 26 whole reactions that were checked against tabulated enthalpies (of metal halides, carbonyls and RuO₄), all four methods put the way from the gaseous precursor to the film too far uphill, by a mean 1.6 to 1.9 eV a molecule (47% to 57% of the mean size). Their spread doesn't show this error, and how it's shared among the steps is unknown.", "That check is of clean faces. Among spectators only two values were checked, water's binding among O on Ru and CO's barrier to burning among O on Rh (with 0.44 of a layer, against the measured 0.5), and the mean absolute error was 0.18 eV (20% of the mean size) in rev-vdW-DF2, 0.33 (37%) in r²SCAN+rVV10, 0.18 (21%) in optB88-vdW and 0.27 (30%) in RPBE. These are too few for a pass.", "A lower arrangement may exist. A fragment that is no step's reactant has seldom had such a start.", "Of 161 random states and tops on covered faces, a search twice as long from another seed found one lower by over 0.1 eV for 29 (18%), by 1.12 eV at most, and only a higher one for 25. It found one for 1 of the 2 that had none.", "In 14 random cases with no spin in the narrower cells, VASP's r²SCAN+rVV10 gave the saddles' heights over their two ends within 0.008 eV of this program's on average (1.0% of their mean size), and 0.04 eV at worst."], "search": "The learned potential PET-MAD relaxed 56 starts, and then 32 changes to the lowest. The starts brought the free molecule down onto the layer or into a hole in it, or took its poses from the clean face, so a lower form may lie behind a barrier. Some were set aside, as it broke up (9 starts). Another learned potential relaxed the lowest again. DFT relaxed 3 of the proposed structures.", "reaction": "AlH3(N(CH3)3)(g) → AlH3(N(CH3)3)*", "its_energy_eV": {"covered": {"rev-vdW-DF2": -3.44, "r²SCAN+rVV10": -4.2, "optB88-vdW": -3.34, "RPBE": -1.55, "range": "2.65 eV, 85% of their mean size (0.86 eV without RPBE)", "signs": "agree"}, "clean": {"rev-vdW-DF2": -4.49, "r²SCAN+rVV10": -5.29, "optB88-vdW": -4.27, "RPBE": -3.33}}, "rise_from_the_clean_face_eV": {"rev-vdW-DF2": 1.06, "r²SCAN+rVV10": 1.09, "optB88-vdW": 0.94, "RPBE": 1.78, "range": "0.84 eV, 69% of their mean size (0.15 eV without RPBE)", "signs": "agree"}, "entrance": "PET-MAD pressed the molecule through the layer onto the slab and lifted it off in several ways, and DFT relaxed only the highest point of the lowest one or two, with the height of its centre held and springs that keep its bonds from stretching far, which can raise it. A point whose layer then moved by over 0.8 Å is passed over, so the easiest way in may be lower. It lay 5.9 Å from the slab, and at -0.23 eV against the free molecule in rev-vdW-DF2. So no clear barrier over the gas was seen, but the potential may hide one further in. The layer moved by up to 0.3 Å in that relaxation, so a point further in may lie higher.", "in_rev-vdW-DF2": {"bonded": "Al to 3 Ir; H to 1 Ir (×3)", "bonded_on_the_clean_face": "Al to 3 Ir; H to 1 Ir (×3)", "bonds_to_the_slab_Å": {"Al1–Ir(s)": [2.39, 2.4, 2.41], "H15–Ir(s)": [1.67], "H16–Ir(s)": [1.67], "H17–Ir(s)": [1.65]}, "own_bonds_Å": {"Al1–N6": 2.01, "C2–N6": 1.49, "N6–C7": 1.49, "N6–C11": 1.48, "Al1–H15": 1.91, "Al1–H16": 1.94, "Al1–H17": 1.9}, "bader_charge_e": 1.26, "bader_charges_e": {"Al1": 2.23, "C2": 0.26, "N6": -1.15, "C7": 0.26, "C11": 0.28}, "work_function_eV": {"the_layer_alone": 3.1, "with_it": 2.36}, "wavenumbers_cm-1": "81 84 92 159 172 177 243 285 292 297 297 404 413 417 421 424 438 550 732 802 819 898 976 988 1041 1086 1086 1224 1226 1230 1391 1393 1422 1429 1432 1435 1450 1452 1461 1812 1822 1927 2920 2922 2929 3003 3005 3016 3043 3043 3050", "to_the_nearest_spectators_Å": ["H14–H(l) 2.17", "H10–H(l) 2.24", "H12–H(l) 2.37"], "structure_Å": "Al1 0.00 0.00 1.69; C2 -0.23 -1.55 4.06; H3 -1.04 -2.05 3.51; H4 0.73 -2.01 3.79; H5 -0.39 -1.64 5.15; N6 -0.20 -0.11 3.68; C7 -1.48 0.54 4.06; H8 -2.30 0.05 3.51; H9 -1.64 0.44 5.14; H10 -1.45 1.60 3.78; C11 0.93 0.58 4.36; H12 0.92 1.64 4.08; H13 0.84 0.48 5.45; H14 1.88 0.14 4.02; H15 1.63 -1.00 1.64; H16 -0.05 1.94 1.64; H17 -1.63 -0.97 1.58; Ir(s) -1.43 -0.85 -0.05; Ir(s) 1.47 -0.87 -0.01; Ir(s) 0.00 1.69 0.00; H(l) 3.15 -1.56 3.62; H(l) -2.37 3.52 3.09; H(l) 2.49 2.43 2.48"}, "notes": ["Some of the clean face's values are from a cell of another width."], "doubts": ["Some of these results are doubtful; see the notes after them."], "notes_on_the_results": {"doubts": ["On PET-MAD 9 of 56 starts of AlH3(N(CH3)3)* broke up, so it may split where it reaches the slab, as most of those starts put it in a ready hole in the layer. Its state is only the lowest that stayed whole.", "On PET-MAD 40 of 112 starts of AlH3(N(CH3)3)* on the clean face broke up, so it may split as it lands. Its state is only the lowest that stayed whole."]}, "run_times": ["a search for a fragment's layers with the learned potential PET-MAD (270 atoms): 10,262 s on 16 vCPUs (AMD EPYC).", "anneals by molecular dynamics, and relaxations with a learned potential, and not DFT (210 atoms): 48 s on one shared H100.", "relaxations with a learned potential, and not DFT, 2 runs (210 to 227 atoms): 1 to 3 s each on one shared H100.", "rev-vdW-DF2 relaxation of a slab in our DFT code, 7 runs (210 to 227 atoms): 346 to 1,202 s each on 16 vCPUs (AMD EPYC, Intel Xeon).", "rev-vdW-DF2 single point on a slab in our DFT code, with a search for lower electronic states, 4 runs (210 to 227 atoms): 833 to 1,601 s each on 32 vCPUs (AMD EPYC, Intel Xeon).", "a search for a fragment's poses with the learned potential PET-MAD (167 atoms): 2,840 s on 16 vCPUs (Intel Xeon).", "a search for a fragment's poses among spectators with the learned potential PET-MAD (227 atoms): 4,127 s on 16 vCPUs (Intel Xeon).", "r²SCAN+rVV10 single point on a slab in our DFT code, with a search for lower electronic states, 4 runs (210 to 227 atoms): 431 to 711 s each on 32 vCPUs (AMD EPYC, Intel Xeon).", "optB88-vdW single point on a slab in our DFT code, with a search for lower electronic states, 4 runs (210 to 227 atoms): 159 to 206 s each on 32 vCPUs (AMD EPYC, Intel Xeon).", "RPBE single point on a slab in our DFT code, with a search for lower electronic states, 4 runs (210 to 227 atoms): 157 to 269 s each on 32 vCPUs (AMD EPYC, Intel Xeon).", "rev-vdW-DF2 single point on a slab in our DFT code, with a search for lower electronic states, 2 runs (210 atoms): 254 to 303 s each on 16 vCPUs (Intel Xeon).", "rev-vdW-DF2 force constants of an adsorbate by finite differences in our DFT code, 3 runs (227 atoms): 1,889 to 4,619 s each on 16 vCPUs (AMD EPYC, Intel Xeon).", "rev-vdW-DF2 relaxation with a molecule's height held in our DFT code, with the learned potential PET-MAD choosing the steps, 2 runs (227 atoms): 540 to 567 s each on 16 vCPUs (Intel Xeon)."]}